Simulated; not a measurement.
{"formula": "Mg2GaAs", "space_group": "Cm", "property": "electric field gradients and quadrupole couplings", "method": {"name": "r²SCAN", "program": "dft", "known_error": "In our tests on 74 crystals, 83 quadrupole couplings of various elements lay typically 10% from the measured ones, and within 25% four times in five, though small ones can be far off."}, "notes": ["The gradients are for atoms at rest. Vzz is the tensor's principal value of largest size. A coupling is the size of eQVzz/h, for the isotope's tabulated quadrupole moment Q (Stone, IAEA, INDC(NDS)-0833, 2021). A site's number counts its element's sites in the structure's order."], "caution": "The crystal's structure or ground state is in some doubt; see the notes after the results.", "structure": {"cell": {"a": 7.334, "b": 4.262, "c": 11.444, "beta": 103.81}, "sites": [["Mg", "2a", 0, 0, 0], ["Mg", "2a", 0.1515, 0, 0.6011], ["Mg", "2a", 0.4076, 0, 0.2109], ["Mg", "2a", 0.5978, 0, 0.8269], ["Ga", "2a", 0.4194, 0, 0.4492], ["Ga", "2a", 0.7448, 0, 0.4321], ["As", "2a", 0.6982, 0, 0.086], ["As", "2a", 0.9071, 0, 0.7584]], "relaxed_in": "r²SCAN", "starting_structure": "a calculated one from the Alexandria database"}, "values": {"sites": {"Mg1": {"Vzz_1e21_V_per_m2": -0.4, "asymmetry": 0.07, "isotope": "25Mg", "quadrupole_coupling_size_MHz": 1.93, "highest_NQR_line_MHz": 0.58}, "Mg2": {"Vzz_1e21_V_per_m2": -0.69, "asymmetry": 0.74, "isotope": "25Mg", "quadrupole_coupling_size_MHz": 3.31, "highest_NQR_line_MHz": 0.915}, "Mg3": {"Vzz_1e21_V_per_m2": -1.58, "asymmetry": 0.13, "isotope": "25Mg", "quadrupole_coupling_size_MHz": 7.61, "highest_NQR_line_MHz": 2.28}, "Mg4": {"Vzz_1e21_V_per_m2": 1.26, "asymmetry": 0.24, "isotope": "25Mg", "quadrupole_coupling_size_MHz": 6.06, "highest_NQR_line_MHz": 1.8}, "Ga1": {"Vzz_1e21_V_per_m2": 1.87, "asymmetry": 0.24, "isotope": "69Ga", "quadrupole_coupling_size_MHz": 7.73, "highest_NQR_line_MHz": 3.9}, "Ga2": {"Vzz_1e21_V_per_m2": 13.5, "asymmetry": 0.04, "isotope": "69Ga", "quadrupole_coupling_size_MHz": 55.8, "highest_NQR_line_MHz": 27.9}, "As1": {"Vzz_1e21_V_per_m2": 1.83, "asymmetry": 0.09, "Vzz_axis": "towards a neighbouring Mg", "isotope": "75As", "quadrupole_coupling_size_MHz": 13.8, "highest_NQR_line_MHz": 6.9}, "As2": {"Vzz_1e21_V_per_m2": 4.78, "asymmetry": 0.15, "Vzz_axis": "towards a neighbouring Mg", "isotope": "75As", "quadrupole_coupling_size_MHz": 35.9, "highest_NQR_line_MHz": 18.0}}}, "ground_state": {"method": "r²SCAN", "program": "dft", "energy_above_hull_meV_per_atom": 89, "magnetic_order": "none"}, "notes_on_the_results": {"notes": ["By Löwdin's projections, As1's p orbital along the axis of Vzz holds 1.65 electrons, and the two across it 1.69 each on average; As2's p orbital along the axis of Vzz holds 1.60 electrons, and the two across it 1.68 each on average. These counts move charge from anions to cations, so they compare only between sites with like neighbours, and to about 0.03 electron. In our tests an imbalance of under 0.2 electron followed the gradient poorly.", "At Mg1, Mg2, Mg3, Mg4, Ga1 and Ga2, a coarser mesh of k-points may change the gradient by up to a quarter, or by 0.04 × 10²¹ V/m² where it is small.", "The remaining notes are on the crystal's structure and ground state.", "The crystal's relaxation moved far from the starting structure."]}, "run_times": {"this_property": ["r²SCAN single point with electric field gradients, 2 runs (8 atoms): 26 s (1,125 k-points) and 49 s (2,400 k-points) on 16 vCPUs (AMD EPYC).", "r²SCAN single point (8 atoms, 576 k-points): 24 s on 16 vCPUs (AMD EPYC).", "Together these used 26 vCPU-minutes."]}}